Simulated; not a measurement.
{"formula": "C11H9ClCuN9", "space_group": "P2_1/m", "property": "band gap", "method": {"name": "HSE06, without phonons or spin–orbit coupling", "program": "dft", "known_error": "In our tests on 44 magnetic insulators of 3d metals, HSE06 missed the measured gap, mostly an edge of absorption, by 0.7 eV on average, and was usually too wide."}, "notes": ["Whether the gap is direct is judged in the zone of the magnetic cell, which is twice as large as the crystal's primitive cell and folds its bands.", "The remaining notes are on the crystal's structure and ground state.", "r²SCAN+rVV10 can choose the wrong magnetic order, or give one to a crystal that really has none."], "caution": "The crystal's structure or ground state is in some doubt; see the notes after the results.", "structure": {"cell": {"a": 3.765, "b": 14.744, "c": 11.267, "beta": 93.69}, "sites": [["Cu", "2e", 0.0964, 0.25, 0.2091], ["C", "2e", 0.5398, 0.25, 0.5713], ["C", "4f", -0.0388, 0.0331, 0.8056], ["C", "4f", 0.1117, 0.606, 0.1092], ["C", "4f", 0.112, 0.5938, 0.6608], ["C", "4f", 0.2148, 0.6711, 0.589], ["C", "4f", 0.3785, 0.6679, 0.4819], ["N", "2e", 0.8605, 0.25, 0.3605], ["N", "4f", 0.0974, 0.1146, 0.2497], ["N", "4f", 0.1735, 0.049, 0.1748], ["N", "4f", 0.1419, 0.0555, 0.7102], ["N", "4f", 0.2173, 0.5108, 0.636], ["H", "2e", 0.4057, 0.25, 0.6535], ["H", "4f", 0.2754, 0.581, 0.0402], ["H", "4f", 0.1345, 0.1335, 0.9332], ["H", "4f", 0.2491, 0.6621, 0.156], ["H", "4f", 0.4455, 0.6033, 0.4436], ["Cl", "2e", 0.5349, 0.25, 0.0802]], "relaxed_in": "r²SCAN+rVV10", "starting_structure": "a measured one from the Crystallography Open Database"}, "values": {"band_gap_eV": 0.37, "gap_type": "indirect", "least_direct_gap_eV": 0.42, "sizes_of_the_largest_moments_within_atomic_spheres_μB": {"Cu": 0.56}}, "ground_state": {"method": "r²SCAN+rVV10", "program": "dft", "energy_above_hull_meV_per_atom": 352, "band_gap_eV": 0.19, "magnetic_order": "antiferromagnetic"}, "notes_on_the_results": {"notes": ["The remaining notes are on the crystal's structure and ground state.", "The crystal's relaxation moved far from the starting structure.", "Its volume ends 8% smaller than in the measured structure from which it began. The calculation leaves out thermal and zero-point expansion."]}, "run_times": {"this_property": ["HSE06 single point with band energies, 3 runs (124 atoms, 4 k-points, spin-polarised): from 2.2 min to 2.7 min (both of those: bands at 9 k-points) on 32 vCPUs (AMD EPYC), summing to 7.2 min.", "PBEsol+U single point, 2 runs (124 atoms, 3 k-points, spin-polarised): 10 to 11 s each on 16 vCPUs (AMD EPYC).", "PBEsol+U search for the lowest filling of the orbitals (124 atoms, 3 k-points, spin-polarised, light settings): 45 s on 16 vCPUs (AMD EPYC).", "Together these used 4.2 vCPU-hours."]}}